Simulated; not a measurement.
{"formula": "YCrIrO6", "space_group": "P-31c", "property": "lattice thermal conductivity", "of": {"temperature_K": 300}, "method": {"name": "the phonons' Boltzmann equation with three-phonon, four-phonon and isotope scattering but none by spins, and wave-like tunnelling between branches, on forces from r²SCAN+U", "program": "The DFT code, phono3py 4.13 and FourPhonon 1.3, with our own scripts for the force constants", "known_error": "In our test of r²SCAN near 300 K on 44 crystals that are bonded in three dimensions, it lay typically 13% above single crystals' measured values and 50% above polycrystals', and one in ten was off by a factor of 2. None of those was a metal or a magnet, or held hydrogen."}, "notes": ["The crystal is taken as perfectly ordered, and any mixing of its elements on one kind of site, as in a solid solution, would usually lower the conductivity, and greatly if their masses differ widely.", "The conductivity is a mean over directions, for the perfect lattice as it is at 0 K, whether or not that survives to this temperature.", "The force constants were fitted to the forces in 78 randomly displaced supercells, with Born charges found by perturbation theory with PBEsol+U, on the crystal as relaxed in that, with a U of 2.8 eV on Cr and 2.5 eV on Ir.", "The forces are those of the antiferromagnetic state that was calculated, at 0 K. Heat that the spins carry is left out, and so is their scattering of phonons. That scattering would lower the lattice's part, above all where the spins are disordered. In our test at 300 K, MnF₂, MnO and MnTe, and NiO and Fe₂O₃ with a U, came out at 0.7 to 1.4 times their measured conductivities, but Cr₂O₃ at 3.4 times.", "The strongest bonds set the cubic forces' share, which says little of a loosely held atom.", "The carriers' medians are weighted by the heat that each mode carries, and that of the free path needn't be the product of the other two. These medians follow whichever modes still carry the heat, so more scattering can raise them.", "Branches are counted from the lowest at each wavevector.", "The phonons' mesh has 405 wavevectors, and a listed mode's share of the heat is that of all its equivalent wavevectors together. The modes nearest Γ also stand for the longer waves that the mesh misses, so their shares, and those of the lowest frequencies, depend on the mesh.", "Tunnelling between branches is in the conductivity, and is left out of the shares of the heat and of the medians.", "The heat capacity and the diffusivity too are the vibrations' alone.", "Wavevectors q are in the reciprocal axes of the conventional cell.", "The values leave out spin–orbit coupling.", "The remaining notes are on the crystal's structure and ground state.", "The magnetic orders were compared without spin–orbit coupling, which is strong on Ir, and can change which is lowest.", "r²SCAN+U can choose the wrong magnetic order, or give one to a crystal that really has none."], "caution": "The crystal's structure or ground state is in some doubt; see the notes after the results.", "values": {"conductivity_W_per_m_K": 7.8, "conductivity_by_axis_W_per_m_K": {"a": 8.4, "b": 8.4, "c": 6.6}, "isotopically_pure_conductivity_W_per_m_K": 7.8, "conductivity_in_100_nm_grains_W_per_m_K": 5.1, "conductivity_by_axis_within_one_100_nm_grain_W_per_m_K": {"a": 5.4, "b": 5.4, "c": 4.4}, "frequency_below_which_heat_is_carried_in_100_nm_grains_cm-1": {"50%": 80, "90%": 195}, "percent_of_heat_by_the_lowest_three_branches_in_100_nm_grains": 56, "lattice_thermal_diffusivity_mm2_per_s": 3.0, "isochoric_heat_capacity_MJ_per_m3_K": 2.6, "heat_carriers": {"median_free_path_nm": 37, "median_speed_km_per_s": 2.7, "median_lifetime_ps": 12, "percent_of_heat_capacity_that_carries_half_the_heat": 1.1}, "frequency_below_which_heat_is_carried_cm-1": {"50%": 66, "90%": 153}, "percent_of_heat_by_frequency_cm-1": {"0 to 25": 5, "25 to 50": 22, "50 to 75": 33, "75 to 100": 17, "100 to 125": 9, "125 to 150": 4, "150 to 175": 2, "175 to 200": 2, "200 to 225": 1, "225 to 250": 2, "over 250": 3}, "percent_of_heat_by_branch": {"1": 25, "2": 18, "3": 25, "4": 7, "5": 7, "6": 5, "7 to 54": 14}, "modes_that_carry_the_most_heat": [{"branch": 3, "at": "q = (1/9, 0, 0)", "equivalent_wavevectors": 6, "frequency_cm-1": 54, "speed_km_per_s": 6.2, "lifetime_ps": 33, "percent_of_heat": 8.9}, {"branch": 1, "at": "q = (1/9, 0, 1/5)", "equivalent_wavevectors": 12, "frequency_cm-1": 30, "speed_km_per_s": 2.8, "lifetime_ps": 66, "percent_of_heat": 6.1}, {"branch": 3, "at": "q = (1/9, 0, 1/5)", "equivalent_wavevectors": 12, "frequency_cm-1": 66, "speed_km_per_s": 5.6, "lifetime_ps": 15, "percent_of_heat": 5.2}, {"branch": 1, "at": "q = (1/9, 0, 0)", "equivalent_wavevectors": 6, "frequency_cm-1": 24, "speed_km_per_s": 2.7, "lifetime_ps": 72, "percent_of_heat": 3.8}, {"branch": 2, "at": "q = (1/9, 0, 1/5)", "equivalent_wavevectors": 12, "frequency_cm-1": 35, "speed_km_per_s": 3.4, "lifetime_ps": 28, "percent_of_heat": 3.7}, {"branch": 3, "at": "q = (0, 0, 1/5)", "equivalent_wavevectors": 2, "frequency_cm-1": 36, "speed_km_per_s": 5.0, "lifetime_ps": 63, "percent_of_heat": 3.2}, {"branch": 2, "at": "q = (1/9, 0, 0)", "equivalent_wavevectors": 6, "frequency_cm-1": 31, "speed_km_per_s": 3.6, "lifetime_ps": 25, "percent_of_heat": 2.3}, {"branch": 1, "at": "q = (1/9, 0, 2/5)", "equivalent_wavevectors": 12, "frequency_cm-1": 43, "speed_km_per_s": 2.5, "lifetime_ps": 30, "percent_of_heat": 1.8}], "heat_capacity_weighted_anharmonic_linewidth_percent_of_frequency": 1.2, "cubic_forces_at_classical_thermal_displacements_percent_of_harmonic": 16, "four_phonon_percent_of_heat_carrying_phonons_scattering": 3, "tunnelling_percent_of_conductivity": 3}, "structure": {"cell": {"a": 5.083, "c": 9.688}, "sites": [["Y", "2b", 0, 0, 0], ["Cr", "2c", "1/3", "2/3", 0.25], ["Ir", "2d", "2/3", "1/3", 0.25], ["O", "12i", 0.0027, 0.3631, 0.6405]], "relaxed_in": "r²SCAN+U (U = 1 eV on Cr)", "starting_structure": "a calculated one from the Open Quantum Materials Database"}, "ground_state": {"method": "r²SCAN+U", "program": "dft", "energy_above_hull_meV_per_atom": 46, "magnetic_order": "antiferromagnetic"}, "notes_on_the_results": {"notes": ["The conductivity would be 3% higher without four-phonon scattering, and 1% higher in the relaxation-time approximation.", "Our own correction for the longest sound waves, which phono3py's mesh samples poorly, gives 14% of the conductivity.", "The grains' walls are taken to scatter every phonon. The conductivity in grains includes 0.24 W/(m K) of tunnelling, which was calculated again with the walls' scattering added to the modes' widths. The values by axis within one grain include tunnelling.", "Tunnelling isn't calculated again for the mean values without four-phonon scattering and with one isotope of each element, but is held at 0.24 W/(m K).", "By the fitted force constants, the lowest optical mode at Γ is 91 cm⁻¹, moving the atoms mostly perpendicular to c, with 62% of its kinetic energy on Ir, 24% on O and 14% on Cr; and the lowest mode of the waves that double the cell, at M, is 56 cm⁻¹, with 44% of its kinetic energy on Y, 35% on Ir and 12% on O. A mode can be low because its atoms are heavy, so these shares needn't show which atom is held most loosely.", "A separate calculation of its harmonic spectrum, by frozen waves, found no imaginary mode at its own wavevectors.", "The remaining notes are on the crystal's structure and ground state.", "The crystal has moments on Ir, which has no U, and in our tests on such compounds the gap in r²SCAN+U was typically a third of HSE06's."]}, "run_times": {"this_property": ["Drawing of randomly displaced supercells: 2 s on 4 vCPUs (Intel Xeon).", "r²SCAN+U single point, 82 runs (spin-polarised): from 13 s (54 atoms, 2×2×2 k-mesh) to 82 s (90 atoms, 18 k-points) on 16 vCPUs, summing to 46 min.", "PBEsol+U single point, 13 runs (18 atoms, spin-polarised): from 7 s to 32 s (both of those: 48 k-points) on 4 vCPUs (AMD EPYC), summing to 4.0 min.", "PBEsol+U search for the lowest filling of the orbitals, 2 runs (18 atoms, spin-polarised, light settings): 9 s (12 k-points) and 9 s (18 k-points) on 4 vCPUs (AMD EPYC).", "PBEsol+U relaxation (18 atoms, 108 k-points, spin-polarised, 5 steps): 12 s on 16 vCPUs (AMD EPYC).", "PBEsol+U single point with band energies, 3 runs (18 atoms, 256 k-points, spin-polarised): from 14 s (bands at 20 k-points) to 18 s (bands at 73 k-points) on 16 vCPUs (AMD EPYC), summing to 46 s.", "PBEsol+U DFPT permittivity and Born charges with their ground state (18 atoms, 256 k-points, further k-points of its own for the field's response, spin-polarised): 62 s on 16 vCPUs (AMD EPYC).", "phono3py and FourPhonon, phonon Boltzmann transport with three-phonon scattering and randomly sampled four-phonon processes, after a fit of force constants to given forces (18 atoms, 405 three-phonon q-points): 3.8 min on 16 vCPUs (AMD EPYC).", "Together these used 14 vCPU-hours."]}}